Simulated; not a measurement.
{"formula": "Ti4CrSb2", "space_group": "I4/mcm", "property": "magnetic moments under pressure", "method": {"name": "r²SCAN, from cells of slightly less and more volume with the shape and atoms relaxed, at 0 K", "program": "dft", "known_error": "In our tests of r²SCAN on three strongly magnetic metals, the net moment's fall with pressure was within 12% of the measured one in two of them, but three times too small in YFe₂, and in 29 crystals whose d ln m/d ln V was 1 or more, another meta-GGA found no magnetic order in half, and typically differed by a factor of two in the rest."}, "notes": ["The values leave out spin–orbit coupling.", "The remaining notes are on the crystal's structure and ground state.", "r²SCAN puts the magnetic metals Cr, Fe and Co too low in energy beside many of their compounds, so one that has been made can seem unstable, most of all where that element is among its competing phases."], "caution": "The crystal's structure or ground state is in some doubt; see the notes after the results.", "values": {"log_moment_slope_with_log_volume": 15.8, "hydrostatic_bulk_modulus_GPa": 77.8}, "structure": {"cell": {"a": 10.334, "c": 5.017}, "sites": [["Ti", "16k", 0.0801, 0.1985, 0], ["Cr", "4a", 0, 0, 0.25], ["Sb", "8h", 0.1454, 0.6454, 0]], "relaxed_in": "r²SCAN", "starting_structure": "a guess, made by putting other elements into another crystal's structure, and relaxing or resizing it with learned potentials"}, "ground_state": {"method": "r²SCAN", "program": "dft", "energy_above_hull_meV_per_atom": 91, "magnetic_order": "ferrimagnetic", "kind_of_order_is_decided_in_this_method": false}, "notes_on_the_results": {"notes": ["With 2% less and more volume (steps of 0.02 in ln V), and the shape and atoms relaxed, in the same magnetic order, the pressure changes by +1.65 and −1.46 GPa, which is a bulk modulus of 77.8 GPa. Each 1% of volume changes a by 0.31% and c by 0.38%.", "The integral of the spin density's size, which is 0.30 μB per atom, changes by −34.46% when squeezed and by +28.83% when stretched, so d ln m/d ln V is 15.82. The net moment changes by −0.062 and +0.014 μB per formula unit.", "The remaining notes are on the crystal's structure and ground state.", "The magnetic order is undecided, since the lowest states are too close to rank with confidence. DFT often gives a metal weak moments that the real one lacks, so this one's may not be real."]}, "run_times": {"this_property": ["r²SCAN relaxation in a fixed cell, 9 runs (14 atoms, 320 k-points, spin-polarised): from 42 s (1 step) to 2.0 min (4 steps) on 16 vCPUs (Intel Xeon), summing to 10 min."]}}